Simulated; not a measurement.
{"formula": "NiZn6", "space_group": "Cmcm", "property": "orbital make-up of the electronic states", "method": {"name": "r²SCAN, with Löwdin's projections of the states", "program": "our DFT code", "known_error": "In our tests on 61 crystals, our DFT code and VASP agreed within 0.05 eV on a centre and 1 point on a share nine times in ten, but another choice of orbitals often changes a share by 10 to 60% of itself, and typically moves a centre by 0.1 eV, or by 0.3 for an early metal's d and 0.7 for a metal's p."}, "notes": ["Our DFT code projects the states on free atoms' orbitals, made orthogonal by Löwdin's method, and our own script averages over energy, so counts and shares are approximate.", "A shell's centre is the mean energy of the middle 80% of its filled states, over all its element's atoms, and its marks are the means around their 10% and 90% points. Its count includes its share of the bonds, so a formally empty shell has one too.", "In our tests against measurement (in arXiv:1505.05245 and arXiv:2007.11150), r²SCAN put the d states of Zn and Cd 1.6 to 3.2 eV too high.", "Energies are from the Fermi level, and states are counted down to −12 eV, or −17 for Zn 3d. A shell may have gaps between its marks, so its centre is a mean and needn't be a level. Weight in a distant band can pull a mark far out, and the centre too.", "Densities of states are of both spins, and are converged to about 5%, except beside narrow peaks and in dips. Those at the Fermi level are averaged over about 0.1 eV, so beside a steep edge they take in its tail."], "caution": "Some of these results are doubtful; see the notes after them.", "values": {"filled_shells": {"Ni 3d": {"electrons_per_atom": 9.1, "centre_eV": -1.98, "lower_mark_eV": -3.2, "upper_mark_eV": -1.0}, "Zn 3d": {"electrons_per_atom": 10.0, "centre_eV": -7.65, "lower_mark_eV": -8.3, "upper_mark_eV": -7.1}}, "states_at_the_fermi_level_per_eV_per_atom": 0.26, "mean_states_per_eV_per_atom_in_ranges_from_the_fermi_level": {"−1.5 to 0 eV": 0.38, "−0.3 to 0 eV": 0.28, "0 to 0.3 eV": 0.22, "0 to 1.5 eV": 0.24}, "shares_at_the_fermi_level_percent": {"Ni 3d": 21, "Zn 3d": 2, "the rest": 77}, "states_at_the_fermi_level_per_eV_per_atom_of_its_element": {"Ni 3d": 0.37, "Zn 3d": 0.006}}, "structure": {"cell": {"a": 7.246, "b": 6.399, "c": 8.366}, "sites": [["Ni", "4c", 0, 0.0327, 0.25], ["Zn", "8e", 0.1801, 0, 0], ["Zn", "8f", 0, 0.3453, 0.087], ["Zn", "8g", 0.1877, 0.7107, 0.25]], "relaxed_in": "r²SCAN", "starting_structure": "a calculated one from the Alexandria database"}, "ground_state": {"method": "r²SCAN", "program": "our DFT code", "energy_above_hull_meV_per_atom": 48, "magnetic_order": "none"}, "notes_on_the_results": {"notes": ["Within 1.5 eV of the Fermi level the density of states, per eV and atom and averaged over about 0.1 eV, is highest (0.55) at the lower end of that range. Within 1.5 eV of the Fermi level it is lowest (0.20) at +0.30 eV.", "The rest of the states lies in shells that aren't named, such as most elements' outer s, or in no orbital, as between the atoms. At the Fermi level it is so large that the named shells are a poor description. Most metals' empty p shells aren't projected on, so their neighbours' counts and shares take in part of that weight."]}, "run_times": {"this_property": ["Our DFT code, r²SCAN single point with density of states (14 atoms, 320 k-points, 1,568-point k-mesh for the density of states): 39 s on 16 vCPUs (AMD EPYC)."]}}